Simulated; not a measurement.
{"molecule": "PH2(NEt2)", "what": "The cross section and rate for the ionisation of (diethylamino)phosphine by electrons, with its polarisability, in the gas", "formula": "C4H12NP", "ligands": {"NEt2": "diethylamido"}, "about": "Each species is calculated as one molecule in vacuum, in its lowest form found. Molecules are chosen to fill series, and some have never been made.", "series": ["The ions of MH2(NEt2), in the gas", "The ions of P(NEt2)X2, in the gas", "The ions of PH2X, in the gas", "The ions of PH₃₋ₙ(NEt2)ₙ, in the gas"], "method": {"structure": "The lowest form found of the neutral, a singlet, from starts that the learned potential OrbMol-v2 proposed. It was relaxed in ωB97X-D3(BJ), in PySCF.", "cross_section": "The binary-encounter-Bethe (BEB) model of Kim and Rudd (Phys. Rev. A 50, 3954), a formula with no fitted constant, on the binding and kinetic energies of Hartree–Fock orbitals from PySCF 2.15.1. Those are in def2-TZVP. The level with the largest share (99%) of the orbital that ωB97X-D3(BJ)'s ion lacks is moved to ωB97M-V's vertical ionisation energy, as is any that lies above that, and the others keep Hartree–Fock's energies, which are often too deep. The rates depend strongly on those levels, so they're rougher than the peak. It's the total over all the ions that a collision gives, but leaves out excitation followed by autoionisation. Orbitals of like energies are listed together. Atoms beyond Ne have that basis uncontracted, and SBKJC core potentials, after Huo and Kim (Chem. Phys. Lett. 319, 576). Ionisation from those cores is left out.", "on_G₀W₀'s_levels": "The same sum, on ωB97X-D3(BJ)'s orbitals in that basis, with their binding energies from PySCF's G₀W₀ (density-fitted, by analytic continuation), and with no level moved. Each estimates a band of the photoelectron spectrum, without spin–orbit coupling, though beyond about 20 eV a real band often breaks up into satellites. Levels that DFT puts deeper than 40 eV only keep DFT's energies, and are marked so. A level's make-up is Löwdin's, in the free atoms' orbitals.", "dipole_and_polarisability": "ωB97M-V without its VV10 term, in PySCF, with all electrons in x2c-TZVPPall and diffuse functions. The polarisability is the electronic part alone, from the dipole in small static fields."}, "checks_against_measurements": ["On 13 measured peak cross sections of main-group molecules (etchants, CO2 and halides of Si, Ga, Ge and Sn), BEB on Hartree–Fock's levels is off by a mean of 1.54 Å² (20.6%), and it misses the limits that were set beforehand (20% in values, 50% in their differences, and 85% of those with the right sign). Its mean signed error is -9.8%, and its largest is 3.71 Å². Its differences between related molecules are 38% off, and 10 of the 11 that are clearly not zero have the right sign. On those 13, BEB on G₀W₀'s levels is off by 22.7%, and misses the limits too. On 7 more (alcohols, oxides of nitrogen and C2H2), which are too few to judge, the two are off by 12.5% and 20.6%, or 16.1% and 19.5% with a rough value for SiMe4.", "The rates, and the cross sections away from the peak, aren't checked.", "On 240 measured photoelectron bands up to 20 eV, of 50 small closed-shell molecules with no metal (matched in order), G₀W₀ is off by a mean of 0.24 eV (1.6%) and at most 1.0 eV, which passes the limit of 3% that was set beforehand. On 58 measured first bands of closed shells, many with heavy atoms, G₀W₀ is off by a mean of 0.15 eV (1.3%) and at most 0.5 eV, which passes the limit of 3% that was set beforehand. Radicals' aren't checked.", "On 16 measured polarisabilities (of hydrides, halides, three metallocenes and OsO4), ωB97M-V is off by a mean of 0.31 Å³ (3.6%), which passes the limit of 6% that was set beforehand, as do its trends. It had no case like this one, so this counts as unchecked."], "vertical_ionisation_energy_eV": {"ωB97M-V": 8.46, "PBE0-D3(BJ)": 8.3, "r²SCAN-D4": 8.21, "B2GP-PLYP-D3(BJ)": 8.45, "CCSD(T)": 8.53}, "Hartree–Fock_orbitals_[binding_eV,kinetic_eV,electrons]": [[9.8, 30.2, 4, "moved to the ionisation energy"], [13.0, 31.1, 4], [13.6, 32.0, 2], [14.0, 24.3, 2], [14.1, 29.3, 2], [14.9, 29.4, 4], [15.8, 28.4, 2], [17.0, 27.4, 4], [17.8, 26.3, 2], [20.3, 28.9, 2], [23.2, 34.9, 2], [23.5, 25.2, 2], [26.6, 36.3, 2], [28.0, 36.2, 2], [33.1, 44.2, 2], [305.8, 435.9, 8], [423.1, 601.9, 2]], "BEB_cross_section_Å²": {"10 eV": 0.638, "12 eV": 1.45, "15 eV": 2.95, "20 eV": 6.68, "30 eV": 12.2, "50 eV": 16.7, "70 eV": 17.6, "100 eV": 16.9, "200 eV": 13.2, "500 eV": 7.65, "1000 eV": 4.61}, "its_peak": {"eV": 72, "Å²": 17.6}, "BEB_rate_coefficient_for_Maxwellian_electrons_m³_per_s": {"kT = 2 eV": {"value": 7.5e-16, "with_the_methods'_highest_and_lowest_ionisation_energies": [7.2e-16, 8.8e-16]}, "kT = 3 eV": {"value": 4.7e-15, "with_the_methods'_highest_and_lowest_ionisation_energies": [4.6e-15, 5.3e-15]}, "kT = 5 eV": {"value": 2.6e-14, "with_the_methods'_highest_and_lowest_ionisation_energies": [2.6e-14, 2.8e-14]}, "kT = 10 eV": {"value": 1.3e-13, "with_the_methods'_highest_and_lowest_ionisation_energies": [1.3e-13, 1.3e-13]}}, "on_G₀W₀'s_levels": {"G₀W₀_levels_[binding_eV,kinetic_eV,electrons,make-up]": [[8.8, 43.5, 2, "65% N 2p"], [9.6, 18.7, 2, "70% P 3p"], [12.3, 31.5, 2, "40% H 1s, 37% C 2p"], [12.3, 31.6, 2, "49% C 2p, 44% H 1s"], [12.8, 33.2, 2, "54% C 2p, 30% H 1s"], [13.2, 24.2, 2, "40% H 1s, 33% C 2p"], [13.3, 30.0, 2, "57% C 2p, 36% H 1s"], [13.9, 30.0, 4, "52% C 2p, 28% H 1s"], [14.7, 28.8, 2, "53% C 2p, 26% H 1s"], [15.8, 27.6, 4, "55% C 2p, 23% H 1s"], [16.4, 27.1, 2, "49% C 2p, 22% H 1s"], [18.4, 31.0, 2, "35% H 1s, 23% C 2p"], [20.8, 36.5, 2, "36% C 2s, 31% H 1s"], [20.9, 24.6, 2, "26% P 3s, 26% H 1s"], [23.3, 36.4, 2, "42% C 2s, 26% H 1s"], [24.5, 37.1, 2, "57% C 2s, 25% H 1s"], [28.1, 44.6, 2, "43% N 2s, 25% C 2s"], [279.8, 435.5, 8, "99% C 1s", "DFT's"], [392.1, 601.4, 2, "100% N 1s", "DFT's"]], "BEB_cross_section_Å²": {"10 eV": 0.264, "12 eV": 0.966, "15 eV": 2.87, "20 eV": 7.1, "30 eV": 13.2, "50 eV": 17.9, "70 eV": 18.8, "100 eV": 18.0, "200 eV": 14.0, "500 eV": 8.09, "1000 eV": 4.87}, "its_peak": {"eV": 70, "Å²": 18.8}, "BEB_rate_coefficient_for_Maxwellian_electrons_m³_per_s": {"kT = 2 eV": 5.5e-16, "kT = 3 eV": 4.2e-15, "kT = 5 eV": 2.6e-14, "kT = 10 eV": 1.3e-13}, "agreement": "Its first level, at 8.77 eV, is 4% above ωB97M-V's vertical ionisation energy. Its peak is 7% above that on Hartree–Fock's levels, and its rate at kT = 3 eV is 12% below theirs."}, "in_ωB97M-V": {"dipole_moment_D": 1.42, "mean_polarisability_Å³": 12.9}, "atoms_in_ωB97X-D3(BJ)_Å": "P 0.000 0.000 0.000; H -0.792 0.913 -0.769; H 0.988 -0.107 -1.012; C -0.501 -1.874 -2.658; C -1.471 -1.789 -1.487; N -0.823 -1.470 -0.216; C -1.526 -1.959 0.971; C -2.878 -1.295 1.233; H -0.057 -0.895 -2.894; H 0.317 -2.577 -2.435; H -1.028 -2.225 -3.559; H -2.270 -1.056 -1.723; H -1.968 -2.766 -1.363; H -0.864 -1.805 1.837; H -1.657 -3.051 0.863; H -3.579 -1.457 0.399; H -3.342 -1.701 2.146; H -2.757 -0.207 1.369", "run_times": ["ωB97X-D3(BJ) relaxations of a neutral species, with its vibrations, and its single points in four functionals and with spin–orbit coupling, and its ions at that structure, its Hartree–Fock orbitals and its dipole in small fields, in PySCF (18 atoms): 565 s on 8 vCPUs (AMD EPYC).", "ωB97X-D3(BJ) single points of a neutral and its cation, with the neutral's Hartree–Fock orbitals and G0W0 levels, in PySCF (18 atoms): 92 s on 4 vCPUs (Intel Xeon)."]}